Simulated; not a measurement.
{"formula": "Sc2TiAl3", "space_group": "Imma", "property": "magnetic ordering temperature, exchange couplings and magnons", "method": {"name": "r²SCAN linear response, with a classical Monte Carlo", "program": "The DFT code and UppASD 6.0.2"}, "notes": ["The spins are turned slightly, with all the electrons free to relax, and the energy is mapped on E = −Σ J e·e over pairs of unit vectors, so a positive J favours parallel spins.", "The Curie–Weiss temperature is much rougher than an ordering temperature, and can have the wrong sign where couplings compete.", "A coupling's neighbours are the number of such pairs that an atom of its first site has, on average.", "An element's sites are numbered as they come in the structure.", "The remaining notes are on the crystal's structure and ground state.", "r²SCAN can give a metal moments that are too large, or that the real one lacks, and can choose the wrong order."], "caution": "Some of these results are doubtful; see the notes after them.", "structure": {"cell": {"a": 4.769, "b": 6.383, "c": 14.336}, "sites": [["Sc", "4e", 0, 0.25, 0.1687], ["Sc", "4e", 0, 0.25, 0.4949], ["Ti", "4e", 0, 0.25, 0.8382], ["Al", "4a", 0, 0, 0], ["Al", "8h", 0, 0.0282, 0.6705]], "relaxed_in": "r²SCAN", "starting_structure": "a calculated one from the Alexandria database"}, "values": {"neel_temperature_K": 209, "mean_field_temperature_K": 317, "curie_weiss_temperature_K": 202, "model_keeps_the_order": true, "magnon_bandwidth_meV": 201, "fastest_magnon_speed_km_per_s": 39, "mean_spins_with_what_they_induce_μB": {"Ti": 1.18}, "chief_couplings": [{"pair": "Ti–Ti", "distance_Å": 3.48, "neighbours": 2, "spins": "parallel", "J_meV": 13.5}, {"pair": "Ti–Ti", "distance_Å": 4.77, "neighbours": 2, "spins": "parallel", "J_meV": 16.6}, {"pair": "Ti–Ti", "distance_Å": 5.63, "neighbours": 1, "spins": "parallel", "J_meV": 4.0}, {"pair": "Ti–Ti", "distance_Å": 5.63, "neighbours": 1, "spins": "opposed", "J_meV": 0.9}, {"pair": "Ti–Ti", "distance_Å": 6.38, "neighbours": 2, "spins": "opposed", "J_meV": -4.3}, {"pair": "Ti–Ti", "distance_Å": 7.38, "neighbours": 2, "spins": "parallel", "J_meV": -0.9}, {"pair": "Ti–Ti", "distance_Å": 7.38, "neighbours": 2, "spins": "opposed", "J_meV": -0.5}, {"pair": "Ti–Ti", "distance_Å": 9.54, "neighbours": 2, "spins": "parallel", "J_meV": 2.3}]}, "ground_state": {"method": "r²SCAN", "program": "dft", "energy_above_hull_meV_per_atom": 69, "magnetic_order": "antiferromagnetic"}, "notes_on_the_results": {"notes": ["In this calculation it is a metal. The moment on Sc2 (0.13 μB) counts as induced, and not as a spin. Induced moments are by Hirshfeld's partitioning.", "All of one atom's couplings add up to: Ti +79.6 meV. In such a sum each counts as positive where it favours this order. The model fades them out between 12 and 24 Å, and each sum is of the faded ones, though the chief couplings are given whole. Pairs that the crystal's symmetry relates have different couplings in this order, which no Heisenberg model on a rigid lattice would give. The couplings are therefore averaged, and then add up to: Ti +82.0 meV. In the model, parallel spins lie 15 meV per spin above this order, with the structure held.", "In the model this order is stable against every small turn, so no spiral, canting or other order lies lower. That is for the averaged couplings. With those that were calculated, a small turn lowers this order's energy. But the DFT code, with all the couplings that its k-mesh gives and none faded out, warned that the order is unstable. So it is doubtful that the order holds, though the model keeps it.", "Moments this small change their size as they turn, which the model leaves out, so the temperatures may be wrong by a factor of two or more.", "The magnons are from linear spin-wave theory without anisotropy. The long waves' speed in the slowest direction couldn't be settled. The higher magnons would be broadened by the electrons' spin flips. The model holds these small moments at a fixed size, so its magnons may be far off.", "The response is on a k-mesh of 288 points, with a smearing of 0.1 eV.", "A metal's distant couplings converge slowly. In our test on 142 metals of up to 16 atoms, by the force theorem, a k-mesh 1.5 times as fine, with the couplings faded out by 36 Å, changed the mean-field temperature by a median 1%. It changed those stiffnesses and magnon speeds that we would give as values by a median 3%, and one in ten by over 14%, and it reversed the order's stability against small turns in 9 of the metals."]}, "run_times": {"this_property": ["r²SCAN single point (24 atoms, 36 k-points, spin-polarised, light settings): 27 s on 16 vCPUs (Intel Xeon).", "r²SCAN single point with exchange couplings (24 atoms, 288 k-points, spin-polarised): 15 min on 16 vCPUs (Intel Xeon).", "UppASD, classical Heisenberg Monte Carlo temperature scan with the model's ground state and spin waves (4 spins and 1,052 couplings per cell, supercells of some thousands of spins): 4.1 min on 2 vCPUs (AMD EPYC).", "Together these used 4.4 vCPU-hours."]}}